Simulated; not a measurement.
{"formula": "YRhSi", "space_group": "Pnma", "property": "surface energy and work function", "of": {"face": "(1 0 0)", "termination": "half a plane of Y, with Rh at 1.05 Å beneath it as cut"}, "method": {"name": "r²SCAN on a slab", "program": "dft", "known_error": "In our r²SCAN tests, work functions were 0.2 eV too low on average and up to 0.7 (37 faces of 16 crystals), and five elements' mean surface energies within 21% of measurement; compounds' are untested."}, "notes": ["The surface stress is rough: in our test on one face of a metal, it went from 0.8 to 1.9 N/m with the mesh and the thickness.", "The cut leaves half of one plane on each side, and a face that ends in a whole plane can have very different values.", "The cut breaks 19.2 Y–Rh (2.96 to 3.32 Å), 17.6 Y–Si (2.96 to 3.35 Å), 12.8 Y–Y (3.53 to 3.56 Å) and 6.4 Rh–Si (2.46 Å) bonds per nm², for the two new faces together.", "The slab is bare and stoichiometric. A learned potential (PET-OMat) chose its cut and starting positions, from which r²SCAN relaxed it. A reconstruction may have been missed, and no other thickness was tried."], "structure": {"cell": {"a": 6.894, "b": 4.228, "c": 7.402}, "sites": [["Y", "4c", -0.0002, 0.25, 0.1907], ["Rh", "4c", 0.3477, 0.25, 0.9317], ["Si", "4c", 0.2026, 0.25, 0.6027]], "relaxed_in": "r²SCAN", "starting_structure": "a calculated one from the Materials Project", "slab": {"atoms": 48, "thickness_A": 13.8, "surface_cell": {"a": 4.23, "b": 14.8, "gamma": 90.0}}}, "values": {"surface_energy_J_per_m2": 1.75, "work_function_eV": 2.47, "tensile_surface_stress_averaged_over_directions_N_per_m": 1.9, "outer_atoms_move_out_from_slab_middle_A": {"Y": -0.24}}, "ground_state": {"method": "r²SCAN", "program": "dft", "energy_above_hull_meV_per_atom": 0, "magnetic_order": "none"}, "notes_on_the_results": {"notes": ["Another cut of this face gives 1.78 J/m², as the mean of its two sides."]}, "run_times": {"this_property": ["The learned potential PET-OMat, first guess at the structure, which DFT may not use (12 atoms): 9 s on 4 vCPUs (Intel Xeon).", "The learned potential PET-OMat, screening and relaxations of candidate slabs, 3 runs (at most 112 atoms): from 67 s (1 face) to 3.2 min (14 faces) on 16 vCPUs (AMD EPYC), summing to 5.5 min.", "r²SCAN relaxation in a fixed cell, 4 runs (cell with vacuum): from 25 s (24 atoms, 45 k-points, 6 steps) to 81 s (48 atoms, 27 k-points, 6 steps) on 16 vCPUs, summing to 3.9 min.", "r²SCAN single point, 2 runs: 63 s (12 atoms, 1,014 k-points) and 4.5 min (36 atoms, 78 k-points, cell with vacuum) on 4 vCPUs (Intel Xeon).", "r²SCAN single point, 6 runs: from 21 s (24 atoms, 104 k-points, cell with vacuum) to 1.8 min (48 atoms, 52 k-points, cell with vacuum) on 16 vCPUs, summing to 6.0 min.", "Together these used 4.5 vCPU-hours.", "These runs were for 4 cuts of its faces together."]}}